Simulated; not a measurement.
{"formula": "TlSbS2", "space_group": "P-1", "property": "the band gap in LAK, TASK, mTASK or HLE17, semilocal stand-ins for a hybrid", "method": {"name": "a meta-GGA made for gaps, starting from the crystal as relaxed in r²SCAN+rVV10", "program": "VASP 6.6.1", "settings": {"functional": "LAK"}, "run_in": "LAK", "in_general": "Each meta-GGA is self-consistent on the ground state's structure and magnetic order, without spin–orbit coupling. Against measured gaps, our mean signed errors for s–p semiconductors and for insulators over 4.5 eV were: TASK +0.1 and −0.5 eV, mTASK +0.4 and +0.5, LAK −0.2 and −2.4, HLE17 −0.3 and −1.7, and r²SCAN −0.6 and −2.5. All were low for oxides with empty d shells, and TASK averaged −0.7 in oxides and fluorides. VASP gives the levels, and our own scripts find the band edges. Any check in GPAW calls Libxc through a wrapper of our own for LAK and HLE17, and makes some of its PAW files afresh."}, "values": {"band_gap_in_LAK_in_eV": 1.77, "excess_of_the_least_direct_gap_over_the_band_gap_in_LAK_in_eV": 0.03}, "structure": {"cell": {"a": 6.148, "b": 6.319, "c": 11.78, "alpha": 101.37, "beta": 97.6, "gamma": 104.03}, "sites": [["Tl", "2i", 0.0606, 0.3087, 0.1613], ["Tl", "2i", 0.3987, 0.7169, 0.5841], ["Sb", "2i", 0.095, 0.2168, 0.6556], ["Sb", "2i", 0.468, 0.7854, 0.0939], ["S", "2i", 0.0877, 0.1824, 0.4058], ["S", "2i", 0.1271, 0.2134, 0.8803], ["S", "2i", 0.4863, 0.8125, 0.8613], ["S", "2i", 0.499, 0.7795, 0.3251]], "relaxed_in": "r²SCAN+rVV10", "starting_structure": "a measured one from the Crystallography Open Database"}, "notes_on_the_results": {"notes": ["Band gap in LAK, by VASP, on the structure that r²SCAN+rVV10 gave: 1.77 eV, indirect, from a point near k = (−0.43, 0.16, 0.14) to a point near k = (−0.47, 0.05, 0.24). At their nearest, the two edges' k-points lie 0.13 Å⁻¹ apart. The least direct gap is 1.80 eV, at a point near k = (−0.44, 0.13, 0.17). Here k is in the reciprocal axes of the conventional cell.", "Band gap in r²SCAN+rVV10 itself, by our DFT code in the ground state: 1.50 eV, indirect, from a point near k = (−0.43, 0.15, 0.15) to a point near k = (−0.46, 0.06, 0.21)."]}, "run_times": {"this_calculation": ["VASP, LAK ground state and band-edge search (16 atoms, 24 k-points): 22 min on 16 vCPUs (AMD EPYC)."]}}